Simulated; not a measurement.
{"formula": "C8H16Cl6O5Re2", "space_group": "P-1", "property": "relaxed structure and formation energy", "method": {"name": "r²SCAN+rVV10", "program": "dft", "known_error": "On molecular and organic crystals with hydrogen in our tests, none with a Hubbard U, it put 14 formation energies 0.1 eV per atom below their measured enthalpies, and made volumes 5% too small, on average. Its competing phases and elements may have used any of our builds. Put on one zero, their energies agreed within 0.13 meV per atom in nine of ten, but about one magnetic run in fifty ended in another state."}, "notes": ["The values with spin–orbit coupling rest on a further run, with no atom moved and the spins started along c. All the others leave it out.", "The hull is built from a list of measured and predicted phases of these elements, in the same method. Most of those were relaxed by a learned potential and then loosely by DFT, which in a few left the potential's cell as it was.", "In our tests the cohesive energies of 22 transition metals missed by 0.4 eV per atom on average, and a compound carries its elements' errors in proportion.", "The formation energy leaves out zero-point energy, which matters with so much hydrogen.", "The cohesive energy is relative to free atoms, and not to free molecules.", "An organic compound can lie far above the hull and still keep, since its bonds change only over high barriers.", "The groups are judged by their atoms' distances, and leave out bonds to metals.", "A label such as Re1 counts that element's sites, in the structure's order.", "The formation energy is relative to hcp Re, H₂ molecules, graphite, O₂ molecules and Cl₂ molecules.", "Our list of phases has no other structure of this formula, so none was compared.", "r²SCAN+rVV10 can choose the wrong magnetic order, or give one to a crystal that really has none."], "caution": "Some of these results are doubtful; see the notes after them.", "values": {"formation_energy_eV_per_atom": -0.559, "energy_above_hull_meV_per_atom": 144, "cohesive_energy_eV_per_atom": 4.27, "band_gap_eV": 1.14, "gap_is_direct": false, "least_direct_gap_eV": 1.17, "density_g_per_cm3": 2.92, "volume_Å3_per_atom": 11.95, "magnetic_order": "ferrimagnetic", "kind_of_order_is_decided_in_this_method": true, "net_moment_μB_per_formula_unit": 0.0, "formation_energy_with_spin_orbit_eV_per_atom": -0.556, "band_gap_with_spin_orbit_eV": 1.07, "covalent_groups_of_non_metals_per_formula_unit": {"C4H8O": 2}, "dimensions_of_bonding": 0, "is_polar": false, "nearest_neighbours_Å": {"H–C": 1.09, "C–O": 1.47, "Re–O": 1.67, "Re–Cl": 2.3}, "neighbours": {"Re1 and Re2": "3 O (2 at 1.67 to 1.86 and 1 at 2.23 to 2.26 Å, the nearest two 98 to 99° apart) and 3 Cl at 2.30 to 2.33 Å [ReO₃Cl₃ octahedron, uneven bonds, angles 80 to 100°]", "H1, H2, H3, H4, H5, H6, H7, H8, H9, H10, H11, H12, H13, H14, H15 and H16": "1 C at 1.09 Å", "C1, C2, C7 and C8": "2 H at 1.09 Å (110° apart), 1 O at 1.47 to 1.48 Å and 1 C at 1.51 Å (O–C–C 104 to 105°)", "C3, C4, C5 and C6": "2 H at 1.09 Å (108 to 109° apart) and 2 C at 1.51 to 1.53 Å (C–C–C 102°)", "O1 and O5": "1 Re at 1.67 Å", "O2 and O4": "2 C at 1.47 to 1.48 Å (109 to 110° apart) and 1 Re at 2.23 to 2.26 Å", "O3": "2 Re at 1.85 and 1.86 Å (165° apart)", "Cl1, Cl2, Cl3, Cl4, Cl5 and Cl6": "1 Re at 2.30 to 2.33 Å"}, "shortest_distances_of_other_pairs_Å": {"Re–Re": 3.68}, "lowest_mixture_of_other_formulas": [{"formula": "(H3O)Cl", "space_group": "R3m", "share_of_atoms": 0.676, "formation_energy_eV_per_atom": -0.969, "structure_is_from": "the Materials Project"}, {"formula": "C", "share_of_atoms": 0.187}, {"formula": "Re2C", "space_group": "P6_3/mmc", "share_of_atoms": 0.068, "formation_energy_eV_per_atom": -0.104, "structure_is_from": "the Materials Project"}, {"formula": "ReCl3", "space_group": "R-3m", "share_of_atoms": 0.036, "formation_energy_eV_per_atom": -0.916, "structure_is_from": "the Materials Project"}, {"formula": "CH4", "space_group": "I-43m", "share_of_atoms": 0.034, "formation_energy_eV_per_atom": -0.258, "structure_is_from": "the Materials Project"}], "energy_above_that_mixture_meV_per_atom": 144}, "structure": {"cell": {"a": 8.084, "b": 9.237, "c": 11.876, "alpha": 89.67, "beta": 90.71, "gamma": 94.42}, "sites": [["Re", "2i", 0.1417, 0.3634, 0.1945], ["Re", "2i", 0.3422, 0.6737, 0.3505], ["H", "2i", 0.0374, 0.8506, 0.4457], ["H", "2i", 0.0561, 0.6808, 0.1321], ["H", "2i", 0.0917, 0.3116, 0.5783], ["H", "2i", 0.0964, 0.8698, 0.1591], ["H", "2i", 0.1058, 0.0186, 0.6968], ["H", "2i", 0.2016, 0.1482, 0.8688], ["H", "2i", 0.2259, 0.3153, 0.7946], ["H", "2i", 0.2408, 0.7921, 0.7189], ["H", "2i", 0.2743, 0.1351, 0.647], ["H", "2i", 0.2934, 0.744, 0.9205], ["H", "2i", 0.3338, 0.9347, 0.911], ["H", "2i", 0.4176, 0.9182, 0.7132], ["H", "2i", 0.3716, 0.0821, 0.0992], ["H", "2i", 0.4136, 0.5899, 0.7487], ["H", "2i", 0.4226, 0.2378, 0.0125], ["H", "2i", 0.4645, 0.3004, 0.3491], ["C", "2i", 0.0281, 0.7696, 0.1866], ["C", "2i", 0.0328, 0.2141, 0.6173], ["C", "2i", 0.1539, 0.2104, 0.7991], ["C", "2i", 0.153, 0.1318, 0.6864], ["C", "2i", 0.3652, 0.8182, 0.7528], ["C", "2i", 0.372, 0.8311, 0.881], ["C", "2i", 0.4467, 0.1851, 0.0926], ["C", "2i", 0.4764, 0.697, 0.7329], ["O", "2i", 0.0433, 0.5699, 0.7932], ["O", "2i", 0.0869, 0.737, 0.3011], ["O", "2i", 0.268, 0.5085, 0.2705], ["O", "2i", 0.3918, 0.2792, 0.1814], ["O", "2i", 0.4662, 0.3701, 0.6177], ["Cl", "2i", 0.0522, 0.1551, 0.0956], ["Cl", "2i", 0.1351, 0.2167, 0.3537], ["Cl", "2i", 0.2038, 0.5834, 0.5075], ["Cl", "2i", 0.2173, 0.467, 0.022], ["Cl", "2i", 0.3589, 0.8964, 0.4381], ["Cl", "2i", 0.414, 0.7977, 0.1844]], "relaxed_in": "r²SCAN+rVV10", "before_relaxation": {"source": "a measured one from the Crystallography Open Database", "space_group": "P-1", "cell": {"a": 8.285, "b": 9.252, "c": 12.07, "alpha": 91.53, "beta": 90.12, "gamma": 92.49}, "sites": [["Re", "2i", 0.1511, 0.3659, 0.1874], ["Re", "2i", 0.3401, 0.6719, 0.3495], ["H", "2i", 0.0229, 0.85, 0.4519], ["H", "2i", 0.0451, 0.7019, 0.1448], ["H", "2i", 0.0815, 0.2984, 0.5715], ["H", "2i", 0.0813, 0.8709, 0.1747], ["H", "2i", 0.1219, 0.0271, 0.6684], ["H", "2i", 0.191, 0.1366, 0.8387], ["H", "2i", 0.2087, 0.295, 0.7862], ["H", "2i", 0.248, 0.7793, 0.74], ["H", "2i", 0.2607, 0.1451, 0.6337], ["H", "2i", 0.2938, 0.763, 0.9259], ["H", "2i", 0.3391, 0.9326, 0.9117], ["H", "2i", 0.3882, 0.9039, 0.7263], ["H", "2i", 0.3993, 0.0986, 0.0768], ["H", "2i", 0.423, 0.6034, 0.7431], ["H", "2i", 0.4551, 0.243, 0.0135], ["H", "2i", 0.4768, 0.286, 0.3343], ["C", "2i", 0.0273, 0.7803, 0.2003], ["C", "2i", 0.0299, 0.2127, 0.6065], ["C", "2i", 0.1472, 0.2008, 0.7828], ["C", "2i", 0.1522, 0.1317, 0.6672], ["C", "2i", 0.358, 0.8128, 0.7639], ["C", "2i", 0.3675, 0.8334, 0.8888], ["C", "2i", 0.4622, 0.1918, 0.0842], ["C", "2i", 0.4757, 0.7013, 0.7401], ["O", "2i", 0.0323, 0.5685, 0.8], ["O", "2i", 0.0899, 0.7423, 0.3101], ["O", "2i", 0.267, 0.5125, 0.2652], ["O", "2i", 0.3997, 0.2792, 0.1742], ["O", "2i", 0.474, 0.3758, 0.6237], ["Cl", "2i", 0.072, 0.1589, 0.0851], ["Cl", "2i", 0.1424, 0.2182, 0.3387], ["Cl", "2i", 0.2136, 0.5777, 0.5038], ["Cl", "2i", 0.2261, 0.467, 0.0197], ["Cl", "2i", 0.3568, 0.8892, 0.4476], ["Cl", "2i", 0.4054, 0.8019, 0.192]]}}, "measured": ["Measured at 193 K: a = 8.285 Å, b = 9.252 Å, c = 12.070 Å, α = 91.53°, β = 90.12° and γ = 92.49° (Noh and Girolami, Dalton transactions, 2007; COD 7005089). The relaxed volume is 4.3% smaller. In the measured cell, the relaxed fractional coordinates put every atom but H within 0.24 Å of its measured place, and every H within 0.39 Å. A measured place of H is often rough, above all where it was found with X-rays, which hardly see H and put it too near the atom that it is bonded to."], "notes_on_the_results": {"notes": ["DFT reaches this structure both by itself and after a learned potential has taken the relaxation's first steps. No distortion of lower symmetry was looked for, except any that an order of spins or orbitals brings, so the crystal may be unstable against one.", "Through its 3 O and 3 Cl, each Re shares a corner with 1 Re (Re–O–Re 165°). That count leaves out C.", "The strongest bonds, judged by their lengths, form separate Re₂H₁₆C₈O₅Cl₆ groups, and the shortest contact between those is H–H at 2.36 Å. Between atoms other than H it is Cl–Cl at 3.21 Å.", "The band gap is indirect, from the zone-boundary point k = (0, 0.5, 0) to the zone-boundary point k = (0.5, 0, 0). Both edges of the gap belong to the spin of the negative moments. The least direct gap within one spin lies at the zone-boundary point k = (0, 0.5, 0). Here k is in the reciprocal axes of the conventional cell.", "Where a spin is spread over several atoms, as here, the gap in r²SCAN+rVV10 was typically about half of HSE06's in our tests."]}, "run_times": {"relaxation_and_ground_state": ["The learned potential PET-MAD, first guess at the structure, which DFT may not use (74 atoms): 51 s on 4 vCPUs (AMD EPYC).", "r²SCAN+rVV10 single point, 39 runs: from 8 s (74 atoms, 8 k-points, light settings) to 76 s (148 atoms, 6 k-points, spin-polarised, light settings) on 16 vCPUs, summing to 25 min.", "r²SCAN+rVV10 relaxation, 6 runs (74 atoms): from 28 s (12 k-points, 10 steps) to 3.5 min (48 k-points, spin-polarised, 2 steps) on 16 vCPUs, summing to 9.6 min.", "r²SCAN+rVV10 single point with band energies, 4 runs (74 atoms, spin-polarised): from 49 s (8 k-points, bands at 14 k-points) to 1.9 min (48 k-points, bands at 69 k-points) on 16 vCPUs, summing to 5.5 min.", "r²SCAN+rVV10+SOC single point with band energies (74 atoms, 8 k-points, bands at 14 k-points): 2.0 min on 16 vCPUs (Intel Xeon).", "Together these used 11 vCPU-hours."]}}